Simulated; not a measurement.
{"film": "amorphous SiO₂ of low density", "guest": "Cd", "method": "Plane-wave PAW DFT in our DFT code, at Γ, in fixed periodic cells with one added atom of the guest. Many starts were proposed by a learned potential, and r²SCAN found every structure here, with a cutoff of 330 eV, coarse grids and a held total spin. Energies are single points at those structures, with a free spin and the program's search for lower electronic states, in r²SCAN, r²SCAN+rVV10 and PBEsol at 570 eV, and in HSE06 and DD-PBE0 at 510 eV. (The cutoffs are smooth, and the program's warnings quote their upper ends, 10% higher.) Another method may prefer another site, spin or path than r²SCAN's. DD-PBE0 is PBE0 with 1/ε∞ of exact exchange, here 0.51. A full shell with a wide gap was tested for a magnetic state only in r²SCAN. There is no spin–orbit coupling, and no thermal or zero-point term. A cell's highest filled and lowest empty Kohn–Sham levels are given where they lie at the guest, shifted for its images, which can put them outside the gap.", "cells": "The film is modelled by 5 periodic cells, with no surface, which were chosen from 12 for a low energy and a wide gap. Each was built from chosen groups, with no dangling bond, by Wooten, Winer and Weaire's bond switching on our own rough springs, at a chosen 1.8 g/cm³, so its chemistry is assumed, and a deposited film has more defects. The learned potential PET-MAD-S 1.6 then relaxed each, with or without a brief anneal, and kept whichever of 60 or more local disturbances lowered it, and r²SCAN+rVV10 relaxed it to zero stress. This record uses 2 of them.", "check_against_measurements": "We found no measured energy of solution or charge level to check these against. Ten ions' bonds in silica, two silicate glasses and As₂Se₃ were a mean of 3.7% from those in X-ray absorption, and mostly too long, which missed our mark of 3%. The measured ions have compensating charges nearby, which these lack, and six are in a glass of another composition.", "known_errors": "Cells scatter by a median 0.14 eV, and in 10 trials another seed's first search moved the stablest energy by a mean of 0.15 eV (each about 6% of a typical one), and at worst by 0.65 eV. In cells four times as large, 9 energies at charge +1 moved by a mean of 0.02 eV (about 1%), 16 at +2 by 0.10 eV (2%), and 10 at higher charges by 0.25 eV (5%), and at worst by 0.53 eV. About a tenth of charged sites have a potential that is centred away from the guest, and can be further off. VASP's r²SCAN, at the same structures, differed from 21 energies of solution by a mean of 0.04 eV (1.5%). A search twice as hard found a site over 0.1 eV lower for 16 of 81 charges, and ended that much higher for 3. Real films have rarer and deeper sites, and other defects, than a few small cells do, and their density may differ.", "film_alone": {"atoms_in_a_cell": {"Si": 36, "O": 72}, "density_g_per_cm3": 1.97, "r²SCAN_permittivity_at_Γ_as_a_median_of_three_cells": {"static": 3.31, "optical": 1.98}, "gap_at_Γ_eV": {"r²SCAN": 6.48, "r²SCAN+rVV10": 6.36, "PBEsol": 5.73, "HSE06": 7.53, "DD-PBE0": 10.99}}, "definitions": "An energy of solution is that of moving one atom from its own crystal (hcp Cd, relaxed in each semilocal method on a dense mesh), or from the vacuum, to the lowest site found in a cell. Any electrons go to or from the middle of that method's gap. A real contact sets another Fermi level, and each eV higher adds the charge × 1 eV, so a negative energy needn't mean that the metal dissolves. A charge is the whole cell's, and needn't be the guest's oxidation state. Its images are corrected by Kumagai and Oba's scheme. Charges from 0 to +2 were tried. A learned potential relaxed over 100 starts in a cell, in its voids and its bonds, and at each charge r²SCAN relaxed the lowest few and some others. The guest replaces no atom, so a slow reaction with the film could end lower. A charge has values only if r²SCAN leaves no loose electron, hole or spin in the film in at least half of the cells, though the film's own bonds may take up or give a pair of electrons. A level under 0 or over the gap lies in a band. Two of the film's atoms count as bonded up to 0.33 Å over their covalent radii's sum, unless both are Si, Ge, B or P and they share two or more N, O or C neighbours. A bond is listed as broken or made only if their distance also changes by over 0.5 Å, and a metal's contacts with metals, Si or Ge aren't listed.", "stablest_charge_at_mid-gap": {"r²SCAN": "0", "r²SCAN+rVV10": "0", "PBEsol": "0", "HSE06": "0", "DD-PBE0": "0"}, "its_mean_energy_of_solution_eV": {"from_its_crystal": {"r²SCAN": 0.93, "r²SCAN+rVV10": 0.95, "PBEsol": 1.12}, "from_the_free_atom": {"r²SCAN": -0.14, "r²SCAN+rVV10": -0.39, "PBEsol": -0.07, "HSE06": 0.02, "DD-PBE0": 0.05}}, "mean_charge_levels_over_the_valence_edge_eV": {"r²SCAN": {"+2/+1": 1.94, "+1/0": 2.34}, "r²SCAN+rVV10": {"+2/+1": 2.01, "+1/0": 2.34}, "PBEsol": {"+2/+1": 1.67, "+1/0": 1.88}, "HSE06": {"+2/+1": 2.65, "+1/0": 3.09}, "DD-PBE0": {"+2/+1": 4.96, "+1/0": 5.49}}, "methods_agree_on": {"the_stablest_charge": true, "the_sign_from_its_crystal": true, "the_sign_from_the_free_atom": false}, "by_charge": {"0": {"mean_from_its_crystal_eV": {"r²SCAN": 0.93, "r²SCAN+rVV10": 0.95, "PBEsol": 1.12}, "mean_from_the_free_atom_eV": {"r²SCAN": -0.14, "r²SCAN+rVV10": -0.39, "PBEsol": -0.07, "HSE06": 0.02, "DD-PBE0": 0.05}, "r²SCAN_lowest_sites": {"cell 1": {"from_its_crystal_eV": 0.92, "film's_bonds_changed": "none", "neighbours_Å": "none (the nearest is O at 3.62)", "guest's_Bader_charge_e": 0.09, "cell's_moment_μB": 0, "highest_filled_level": {"over_the_film's_valence_edge_eV": 2.86, "share_on_the_guest": 0.83}}, "cell 2": {"from_its_crystal_eV": 0.93, "film's_bonds_changed": "none", "neighbours_Å": "none (the nearest is O at 3.68)", "guest's_Bader_charge_e": 0.07, "cell's_moment_μB": 0, "highest_filled_level": {"over_the_film's_valence_edge_eV": 2.67, "share_on_the_guest": 0.86}}}}, "+1": {"mean_from_its_crystal_eV": {"r²SCAN": 1.83, "r²SCAN+rVV10": 1.78, "PBEsol": 2.11}, "mean_from_the_free_atom_eV": {"r²SCAN": 0.76, "r²SCAN+rVV10": 0.45, "PBEsol": 0.91, "HSE06": 0.7, "DD-PBE0": 0.05}, "r²SCAN_lowest_sites": {"cell 1": {"from_its_crystal_eV": 1.78, "charge_correction_in_that_eV": 0.46, "film's_bonds_changed": "none", "neighbours_Å": "O 2.56, O 2.58", "guest's_Bader_charge_e": 0.86, "cell's_moment_μB": 1.0, "guest's_Hirshfeld_moment_μB": 0.78, "highest_filled_level": {"over_the_film's_valence_edge_eV": 0.95, "share_on_the_guest": 0.75}, "lowest_empty_level": {"over_the_film's_valence_edge_eV": 2.37, "share_on_the_guest": 0.72}, "atoms_within_3.6_Å_of_the_guest_xyz": "O 1.67 -1.85 0.61; O 1.24 -1.33 -1.83; O -1.92 -1.29 1.46; O 1.36 1.10 -2.23; O -2.02 -2.20 -0.88; Si 2.05 -2.37 -0.88; Si -2.02 -2.70 0.66; Si 1.86 -0.28 -2.91"}, "cell 2": {"from_its_crystal_eV": 1.87, "charge_correction_in_that_eV": 0.46, "film's_bonds_changed": "none", "neighbours_Å": "O 2.52, O 2.64, O 2.66", "guest's_Bader_charge_e": 0.86, "cell's_moment_μB": 1.0, "guest's_Hirshfeld_moment_μB": 0.76, "highest_filled_level": {"over_the_film's_valence_edge_eV": 0.86, "share_on_the_guest": 0.71}, "lowest_empty_level": {"over_the_film's_valence_edge_eV": 2.24, "share_on_the_guest": 0.7}, "atoms_within_3.6_Å_of_the_guest_xyz": "O -1.02 2.21 -0.66; O -2.41 0.71 0.82; O 2.40 1.02 -0.52; O 2.01 0.61 1.94; Si 3.16 0.43 0.80; Si -2.49 2.18 0.07"}}}, "+2": {"mean_from_its_crystal_eV": {"r²SCAN": 3.13, "r²SCAN+rVV10": 2.96, "PBEsol": 3.3}, "mean_from_the_free_atom_eV": {"r²SCAN": 2.06, "r²SCAN+rVV10": 1.62, "PBEsol": 2.11, "HSE06": 1.81, "DD-PBE0": 0.59}, "r²SCAN_lowest_sites": {"cell 1": {"from_its_crystal_eV": 3.14, "charge_correction_in_that_eV": 1.64, "film's_bonds_changed": "none", "neighbours_Å": "O 2.26, O 2.29, O 2.34, O 2.40, O 2.48", "guest's_Bader_charge_e": 1.44, "cell's_moment_μB": 0, "lowest_empty_level": {"over_the_film's_valence_edge_eV": 2.24, "share_on_the_guest": 0.47}, "atoms_within_3.6_Å_of_the_guest_xyz": "O -0.86 1.80 1.06; O 1.89 0.59 -1.15; O 1.11 -1.61 1.28; O -0.36 0.46 -2.33; O -2.37 -0.15 0.70; O -1.24 -2.34 0.60; Si 1.24 0.71 -2.69; Si -2.49 1.40 1.21; Si 0.24 -2.98 0.85; Si -2.27 -1.53 1.57; O 3.41 -0.57 0.64; Si 3.48 0.52 -0.55; O 0.84 -3.44 -0.56; O -1.55 -1.23 3.00; Si 2.74 -1.54 1.74"}, "cell 2": {"from_its_crystal_eV": 3.12, "charge_correction_in_that_eV": 1.71, "film's_bonds_changed": "none", "neighbours_Å": "O 2.19, O 2.27, O 2.33, O 2.41, O 2.50", "guest's_Bader_charge_e": 1.45, "cell's_moment_μB": 0, "lowest_empty_level": {"over_the_film's_valence_edge_eV": 2.27, "share_on_the_guest": 0.47}, "atoms_within_3.6_Å_of_the_guest_xyz": "O 1.47 1.29 -0.99; O -1.94 -1.16 -0.16; O 1.01 -0.06 2.09; O 0.71 -2.19 0.71; O -2.11 1.33 0.18; O -1.36 1.38 -2.23; Si 0.95 -1.72 2.30; Si -3.11 0.03 -0.08; Si -1.80 2.40 -1.05; O -0.41 3.19 -0.77; Si 1.02 2.84 -1.47; Si 3.04 0.75 -1.27; O 1.66 2.42 1.69; O -0.61 -3.07 -1.32; O 2.68 -0.57 -2.07; Si 0.70 -3.40 -0.45; Si -2.11 -2.63 -0.97; Si 1.94 1.19 2.72"}}}}, "doubts": ["Some of these results are doubtful; see the notes after them."], "notes_on_the_results": {"doubts": ["No lower charge than the stablest was tried."]}, "run_times": ["the guest's starting places, by geometry alone, 2 runs: 11 to 13 s each on 4 vCPUs (AMD EPYC 9755).", "relaxations with a learned potential, and not DFT, 12 runs (109 atoms): 4 to 33 s each on one shared H100.", "relaxations at each charge, in r²SCAN at the searches' cutoff, in our DFT code, 2 runs (109 atoms): 56 to 60 s each on one H100.", "single points in r²SCAN, then r²SCAN+rVV10, then PBEsol, with the search for lower states, in our DFT code, 8 runs (108 to 109 atoms): 68 to 242 s each on 8 vCPUs (AMD EPYC, AMD EPYC 9755, Intel Xeon).", "single points in HSE06, then DD-PBE0, with the search for lower states, in our DFT code, 2 runs (108 atoms): 13 to 14 s each on one H200.", "single points in HSE06, then DD-PBE0, with the search for lower states, in our DFT code, 6 runs (109 atoms): 14 to 41 s each on one H100.", "relaxations of the film with the guest taken out, in r²SCAN at the searches' cutoff, in our DFT code, 2 runs (108 atoms): 109 to 153 s each on 4 vCPUs (AMD EPYC 9755).", "the free atom in r²SCAN, in our DFT code (1 atoms): 21 s on 8 vCPUs (AMD EPYC).", "the free atom in r²SCAN+rVV10, in our DFT code (1 atoms): 33 s on 8 vCPUs (AMD EPYC).", "the free atom in PBEsol, in our DFT code (1 atoms): 8 s on 8 vCPUs (AMD EPYC).", "the free atom in HSE06, in our DFT code (1 atoms): 29 s on 8 vCPUs (AMD EPYC).", "the free atom in DD-PBE0, in our DFT code (1 atoms): 55 s on 8 vCPUs (AMD EPYC 9755).", "the guest's own crystal, relaxed in r²SCAN, in our DFT code (2 atoms): 21 s on 8 vCPUs (AMD EPYC).", "the guest's own crystal, relaxed in r²SCAN+rVV10, in our DFT code (2 atoms): 26 s on 8 vCPUs (AMD EPYC).", "the guest's own crystal, relaxed in PBEsol, in our DFT code (2 atoms): 16 s on 8 vCPUs (AMD EPYC)."]}